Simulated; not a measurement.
{"formula": "TiAl3", "space_group": "I4/mmm", "property": "pair of antisites", "of": {"defect": "Al and Ti on each other's sites", "charge": 0}, "method": {"name": "r²SCAN supercell, relaxed in a fixed cell", "program": "dft", "known_error": "It wasn't checked against measurement; in seven tests a larger cell changed it by up to 0.34 eV, and may change it by more where the two atoms aren't neighbours or leave their sites."}, "notes": ["Two nearby atoms of unlike elements, from among Al and Ti, were exchanged in a supercell of 80 atoms that repeats every 8.6 Å, and all atoms were relaxed in the fixed cell.", "An element's sites are numbered in the order in which the structure lists them."], "values": {"energy_to_exchange_two_nearby_atoms_eV": 2.08}, "structure": {"cell": {"a": 3.853, "c": 33.607}, "sites": [["Ti", "4e", 0, 0, 0.0583], ["Ti", "4e", 0, 0, 0.3136], ["Al", "4c", 0, 0.5, 0], ["Al", "4d", 0, 0.5, 0.25], ["Al", "4e", 0, 0, 0.1873], ["Al", "4e", 0, 0, 0.4377], ["Al", "8g", 0, 0.5, 0.1236]], "relaxed_in": "r²SCAN", "starting_structure": "a calculated one from the Materials Cloud three-dimensional crystals database, as copied in the data set Massive Atomic Diversity"}, "ground_state": {"method": "r²SCAN", "program": "dft", "energy_above_hull_meV_per_atom": 0, "magnetic_order": "none"}, "notes_on_the_results": {"notes": ["The cheapest pair is Al4–Ti1 (2.73 Å), whose exchange takes 2.08 eV.", "The mean distance to the atoms that were nearest to each site goes from 2.80 to 2.82 Å with Ti on Al4's site and from 2.80 to 2.80 Å with Al on Ti1's site.", "A learned potential (PET-OMat) gave DFT its first guesses, and found no other low minimum by pushing the atoms around this pair, leaving aside any in which it goes back. Also relaxed: Al3–Ti2 (2.72 Å), 0.17 eV higher; Al4–Ti2 (4.17 Å), 0.53 eV higher; Al5–Ti2 (2.86 Å), 0.73 eV higher; Al3–Ti1 (4.34 Å), 0.80 eV higher; Al5–Ti1 (2.92 Å), 0.89 eV higher; Al2–Ti2 (2.88 Å), 0.90 eV higher; Al1–Ti1 (2.75 Å), 0.98 eV higher; Al1–Ti2 (6.56 Å), 1.24 eV higher. A further pair was relaxed only with that potential, which puts Al2–Ti1 (6.72 Å) higher, though it can misrank them."]}, "run_times": {"this_property": ["The learned potential PET-OMat, relaxations of a supercell with an antisite pair (80 atoms, 10 defect positions): 29 s on 16 vCPUs (AMD EPYC).", "r²SCAN relaxation in a fixed cell, 12 runs (80 atoms, 18 k-points): from 2.6 min (4 steps) to 19 min (spin-polarised, 3 steps) on 16 vCPUs, summing to 89 min.", "r²SCAN single point, 17 runs: from 48 s (16 atoms, 700 k-points) to 17 min (80 atoms, 140 k-points) on 16 vCPUs, summing to 2.1 h.", "r²SCAN single point (16 atoms, 90 k-points): 20 s on 4 vCPUs (Intel Xeon).", "Together these used 57 vCPU-hours.", "Its runs, timed or not, include those on the perfect crystal."]}}